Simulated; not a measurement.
{"formula": "C12H18Au2CuN6", "space_group": "P2_1", "property": "Bader charges", "method": {"name": "r²SCAN+rVV10, with Bader's analysis of the density", "program": "our DFT code", "known_error": "In our tests on over 100 crystals, our DFT code's and VASP's mean charges of an element differed by 0.01 e in the median, and by about 0.3 e at most, in perchlorates, where our DFT code's match a calculation with all the electrons."}, "notes": ["Sites are numbered by element in the order of the structure's list, and are given only where an element's atoms differ by 0.05 e or more.", "A Bader charge is not an oxidation state: in a salt it's usually smaller, and in an alloy it also counts how the atoms share the space.", "Our own script averages the atoms' charges, and gives any maximum of the density on a bond between two like atoms of a non-metal or metalloid to those atoms.", "The values leave out spin–orbit coupling.", "The remaining notes are on the crystal's structure and ground state.", "Without a U, the gap in r²SCAN+rVV10 of a compound with moments on an open d shell can be several times too narrow.", "r²SCAN+rVV10 can choose the wrong magnetic order, or give one to a crystal that really has none."], "caution": "The crystal's structure or ground state is in some doubt; see the notes after the results.", "structure": {"cell": {"a": 8.452, "b": 11.115, "c": 8.81, "beta": 100.93}, "sites": [["Cu", "2a", 0.0736, 0.0068, 0.176], ["Au", "2a", 0.4776, 0.5234, 0.1802], ["Au", "2a", 0.4989, 0.7701, 0.9696], ["C", "2a", 0.0588, 0.7319, 0.7239], ["C", "2a", 0.0489, 0.762, 0.3067], ["C", "2a", 0.1499, 0.4103, 0.641], ["C", "2a", 0.1961, 0.5402, 0.6824], ["C", "2a", 0.2472, 0.5284, 0.0845], ["C", "2a", 0.3009, 0.5909, 0.5746], ["C", "2a", 0.299, 0.017, 0.7011], ["C", "2a", 0.2954, 0.3306, 0.6358], ["C", "2a", 0.3227, 0.8489, 0.0503], ["C", "2a", 0.3229, 0.1905, 0.1055], ["C", "2a", 0.4073, 0.3847, 0.5369], ["C", "2a", 0.4519, 0.5134, 0.5868], ["N", "2a", 0.0422, 0.6039, 0.6827], ["N", "2a", 0.0514, 0.3661, 0.7524], ["N", "2a", 0.1113, 0.5295, 0.0279], ["N", "2a", 0.1745, 1.014, 0.6181], ["N", "2a", 0.222, 0.8978, 0.0988], ["N", "2a", 0.2181, 0.1396, 0.1451], ["H", "2a", 0.0295, 0.0926, 0.4241], ["H", "2a", 0.0224, 0.1924, 0.6502], ["H", "2a", 0.1324, 0.7803, 0.6551], ["H", "2a", 0.0695, 0.4111, 0.5277], ["H", "2a", 0.1017, 0.7234, 0.2146], ["H", "2a", 0.0601, 0.273, 0.2934], ["H", "2a", 0.1137, 0.7401, 0.8456], ["H", "2a", 0.1448, 0.7931, 0.3989], ["H", "2a", 0.1273, 0.3422, 0.8523], ["H", "2a", 0.234, 0.59, 0.4551], ["H", "2a", 0.2655, 0.5444, 0.8008], ["H", "2a", 0.2563, 0.2407, 0.5951], ["H", "2a", 0.3343, 0.684, 0.6056], ["H", "2a", 0.3486, 0.3835, 0.4145], ["H", "2a", 0.3628, 0.3195, 0.7548], ["H", "2a", 0.5329, 0.5523, 0.5172], ["H", "2a", 0.5172, 0.5134, 0.7066], ["H", "2a", 0.4846, 0.8289, 0.4533]], "relaxed_in": "r²SCAN+rVV10", "starting_structure": "a measured one from the Crystallography Open Database"}, "values": {"mean_charges_e": {"Cu": 1.15, "Au": 0.31, "C": 0.4, "N": -1.31, "H": 0.07}, "charges_of_unlike_sites_e": {"C1": 0.3, "C2": 0.29, "C3": 0.31, "C4": 0.32, "C5": 0.86, "C6": 0.01, "C7": 0.85, "C8": 0.0, "C9": 0.9, "C10": 0.9, "C11": 0.02, "C12": 0.02, "N1": -1.11, "N2": -1.07, "N3": -1.43, "N4": -1.42, "N5": -1.42, "N6": -1.42, "H1": 0.44, "H2": 0.05, "H3": 0.04, "H4": 0.06, "H5": 0.08, "H6": 0.05, "H7": 0.06, "H8": 0.03, "H9": 0.4, "H10": 0.01, "H11": 0.03, "H12": 0.03, "H13": 0.01, "H14": 0.0, "H15": 0.0, "H16": 0.02, "H17": 0.01, "H18": 0.01}, "mean_basin_volumes_Å3": {"Cu": 11.2, "Au": 28.5, "C": 9.4, "N": 16.9, "H": 6.2}}, "ground_state": {"method": "r²SCAN+rVV10", "program": "our DFT code", "energy_above_hull_meV_per_atom": 219, "magnetic_order": "antiferromagnetic", "kind_of_order_is_decided_in_this_method": false}, "notes_on_the_results": {"notes": ["The basins leave out 3% of the cell, where the density is under 0.001 electrons per bohr³.", "The remaining notes are on the crystal's structure and ground state.", "Its volume ends 9% smaller and its cell's c ends 10% shorter than in the measured structure from which it began. The calculation leaves out thermal and zero-point expansion.", "The magnetic order is undecided, since the lowest states are too close to rank with confidence.", "The gap depends on the order: in r²SCAN+rVV10 and on the same k-points, another state, with a net moment of 1.0 μB per formula unit, has a gap that is 0.11 eV narrower."]}, "run_times": {"this_property": ["Our DFT code, r²SCAN+rVV10 single point with Bader charges (78 atoms, 60 k-points, spin-polarised): 6.6 min on 16 vCPUs (AMD EPYC)."]}}